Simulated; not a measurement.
{"formula": "Sr2Mg2As3", "space_group": "C2/m", "property": "electronic permittivity and Born charges", "method": {"name": "HSE06 perturbation theory, with the ions held, on the structure from r²SCAN+rVV10", "program": "dft", "known_error": "In our tests of HSE06 on 19 crystals without moments, the electronic permittivity was typically 2% from the measured one, and at worst 35% too low."}, "notes": ["The structure's stability wasn't tested in HSE06."], "caution": "Some of these results are doubtful; see the notes after them.", "structure": {"cell": {"a": 16.411, "b": 4.413, "c": 12.309, "beta": 126.12}, "sites": [["Sr", "4i", 0.1134, 0, 0.4629], ["Sr", "4i", 0.2304, 0, 0.8311], ["Mg", "4i", 0.0878, 0, 0.156], ["Mg", "4i", 0.4595, 0, 0.1829], ["As", "4i", 0.1172, 0, 0.9654], ["As", "4i", 0.3463, 0, 0.6953], ["As", "4i", 0.4256, 0, 0.3782]], "relaxed_in": "r²SCAN+rVV10", "starting_structure": "a calculated one, made by putting other elements into a structure from the Materials Project or the Crystallography Open Database and relaxing it with the learned potential PET-OMat"}, "values": {"electronic_permittivity": null, "refractive_index": null, "principal_refractive_indices": null, "birefringence": null, "reflectance_below_the_gap": null, "electronic_polarisability_Å3_per_formula_unit": null, "electronic_permittivity_tensor": null, "born_charges_e": null}, "ground_state": {"method": "r²SCAN+rVV10", "program": "dft", "energy_above_hull_meV_per_atom": 26, "magnetic_order": "none"}, "notes_on_the_results": {"notes": ["Those differ slightly, which adds to the error of any difference between the runs, and can by itself fail a check.", "The numbers that follow are only as calculated, and are too unsure to count as results. The response to a field didn't converge with the k-points of our usual mesh, and no finer one was run.", "Electronic permittivity ε∞, with the ions held: 7.49 along b, and from 7.55 to 8.26 in the plane of a and c, with a mean of 7.76. Well below the gap and above the vibrations, the mean gives a refractive index of 2.786, and the birefringence is 0.138.", "Born charges in e, as means over directions, with their range over an element's sites: Sr +2.39 to +2.44, Mg +1.70 to +1.71, As −3.04 to −2.27.", "Where the gap without exact exchange is narrow or closed, as it is here, HSE06's electronic permittivity can be far off.", "The remaining notes are on the crystal's structure and ground state.", "At its size, the gap in r²SCAN+rVV10 is typically 20 to 40% too narrow, by our tests, and can be under half the real one."]}, "run_times": {"this_property": ["HSE06 single point (14 atoms, 24 k-points): 56 s on 16 vCPUs (Intel Xeon).", "HSE06 DFPT permittivity and Born charges with their ground state (14 atoms, 24 k-points): 9.0 min on 32 vCPUs (AMD EPYC).", "r²SCAN DFPT permittivity and Born charges with their ground state (14 atoms, 24 k-points): 67 s on 16 vCPUs (AMD EPYC).", "r²SCAN DFPT permittivity and Born charges with their ground state (14 atoms, 120 k-points, further k-points of its own for the field's response): 7.5 min on 16 vCPUs (Intel Xeon).", "Together these used 7.3 vCPU-hours."]}}